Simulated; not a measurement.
{"formula": "Mg2Al3TiS8", "space_group": "R-3m", "property": "magnetic ordering temperature, exchange couplings and magnons", "method": {"name": "r²SCAN fit to collinear orders' energies, with a classical Monte Carlo", "program": "The DFT code and UppASD 6.0.2", "known_error": "On insulators in our tests, it came within a quarter of the measured ordering temperature for 8 of 17, and was mostly too high."}, "notes": ["These values belong to the calculated collinear order, which may well not be the real one, and another order would have others.", "The couplings are from the energies of collinear orders, with the relaxed crystal held. 6 runs were made, in cells of up to 28 atoms. The k-meshes have 32 to 36 points. The order's distortion, which is averaged out of the structure, is left out of these runs too. It lowers the calculated order, so the model can understate that order's stability and its ordering temperature.", "The model leaves out anisotropy, which can hold a collinear order against a small gain.", "The Curie–Weiss temperature is much rougher than an ordering temperature, and can have the wrong sign where couplings compete.", "A coupling's neighbours are the number of such pairs that an atom of its first site has, on average.", "With the same couplings, quantum spins S would have mean-field and Curie–Weiss temperatures (S + 1)/S times as large as these classical ones.", "The remaining notes are on the crystal's structure and ground state.", "r²SCAN can choose the wrong magnetic order, or give one to a crystal that really has none."], "caution": "Some of these results are doubtful; see the notes after them.", "values": {"neel_temperature_K": null, "mean_field_temperature_K": null, "curie_weiss_temperature_K": -10, "model_keeps_the_order": false, "magnon_bandwidth_meV": null, "mean_spins_with_what_they_induce_μB": {"Ti": 1.0}, "chief_couplings": [{"pair": "Ti–Ti", "distance_Å": 7.23, "neighbours": 6, "spins": "67% opposed", "J_meV": -0.88}, {"pair": "Ti–Ti", "distance_Å": 7.26, "neighbours": 6, "spins": "67% opposed", "J_meV": 0.43}]}, "structure": {"cell": {"a": 7.232, "c": 17.81}, "sites": [["Mg", "6c", 0, 0, 0.3745], ["Al", "9d", 0.5, 0, 0.5], ["Ti", "3a", 0, 0, 0], ["S", "6c", 0, 0, 0.2376], ["S", "18h", 0.1532, 0.8468, 0.0894]], "relaxed_in": "r²SCAN", "starting_structure": "a calculated one from the Materials Project"}, "ground_state": {"method": "r²SCAN", "program": "dft", "energy_above_hull_meV_per_atom": 48, "magnetic_order": "antiferromagnetic"}, "notes_on_the_results": {"notes": ["They are fitted to E = −Σ J e·e over pairs of unit vectors, so a positive J favours parallel spins. There are 2 couplings, out to 7.3 Å, which take in those of longer bonds. The fit misses the energies by 0.28 meV per spin, where those energies span 5.1 meV per spin. So large a misfit could hide weak couplings that matter, so the results are rough.", "All of one atom's couplings add up to: Ti +0.89 meV. In such a sum each counts as positive where it favours this order. In the model, parallel spins lie 1.8 meV per spin above this order, with the structure held.", "Cooled in UppASD, the model ends in a spiral or canted state, 0.98 meV per spin below this order. That gain is 68.6% of the cooled state's energy. In that state the Ti–Ti pairs at 7.23 Å that are parallel in this order have a mean cosine of −0.87, and the Ti–Ti pairs at 7.23 Å that are opposed in this order have a mean cosine of −0.26.", "In a classical Monte Carlo (UppASD) the cooled state orders at 3.6 K, against 11 K in mean field. Since that state isn't the collinear order that was calculated, neither of its temperatures is given as a value. In one direction its order has next to no stiffness, since its layers or chains are hardly coupled or since couplings cancel, and a lone layer or chain of such spins never quite orders. So the Monte Carlo's figure is only an estimate: the temperature at which the order spreads across the finite sample that was simulated, or across one of its layers. Whether and where the real crystal orders would depend on its anisotropy and on quantum fluctuations, which are left out.", "The remaining notes are on the crystal's structure and ground state.", "In its magnetic order, a distortion strains the crystal by up to 0.5% and shifts atoms by up to 0.03 Å, which is averaged out in the structure that is given.", "Without a U, the gap in r²SCAN of a compound with moments on an open d shell can be several times too narrow."]}, "run_times": {"this_property": ["r²SCAN single point, 4 runs (28 atoms, spin-polarised): from 19 s (32 k-points) to 28 s (36 k-points) on 16 vCPUs (AMD EPYC), summing to 92 s.", "r²SCAN single point, 2 runs (28 atoms, 32 k-points, spin-polarised): 23 to 24 s each on 4 vCPUs (AMD EPYC).", "UppASD, classical Heisenberg Monte Carlo temperature scan with the model's ground state (2 spins and 12 couplings per cell, supercells of some thousands of spins): 47 s on 16 vCPUs (AMD EPYC).", "Together these used 40 vCPU-minutes."]}}